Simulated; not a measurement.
{"formula": "Y6SiSe2S3", "space_group": "C2/m", "property": "electric field gradients and quadrupole couplings", "method": {"name": "r²SCAN", "program": "dft", "known_error": "In our tests on 74 crystals, 83 quadrupole couplings of various elements lay typically 10% from the measured ones, and within 25% four times in five, though small ones can be far off."}, "notes": ["The gradients are for atoms at rest. Vzz is the tensor's principal value of largest size. A coupling is the size of eQVzz/h, for the isotope's tabulated quadrupole moment Q (Stone, IAEA, INDC(NDS)-0833, 2021). A site's number counts its element's sites in the structure's order."], "caution": "Some of these results are doubtful; see the notes after them.", "structure": {"cell": {"a": 6.964, "b": 12.059, "c": 6.908, "beta": 109.57}, "sites": [["Y", "4i", 0.2337, 0, 0.7427], ["Y", "8j", 0.2455, 0.1598, 0.2576], ["Si", "2a", 0, 0, 0], ["Se", "4g", 0, 0.3336, 0], ["S", "2d", 0, 0.5, 0.5], ["S", "4h", 0, 0.1706, 0.5]], "relaxed_in": "r²SCAN", "starting_structure": "a calculated one from the Alexandria database"}, "values": {"sites": {"Y1": {"Vzz_1e21_V_per_m2": -4.39, "asymmetry": 0.05}, "Y2": {"Vzz_1e21_V_per_m2": -4.27, "asymmetry": 0.05}, "Si": {"Vzz_1e21_V_per_m2": 0.16, "asymmetry": 0.69}, "Se": {"Vzz_1e21_V_per_m2": 1.81, "asymmetry": 0.1}, "S1": {"Vzz_1e21_V_per_m2": 1.85, "asymmetry": 0.78, "Vzz_axis": "towards a neighbouring Y", "isotope": "33S", "quadrupole_coupling_size_MHz": 3.11, "highest_NQR_line_MHz": 1.7}, "S2": {"Vzz_1e21_V_per_m2": -1.42, "asymmetry": 0.2, "Vzz_axis": "at 27° to its shortest bond (to Y)", "isotope": "33S", "quadrupole_coupling_size_MHz": 2.38, "highest_NQR_line_MHz": 1.2}}}, "ground_state": {"method": "r²SCAN", "program": "dft", "energy_above_hull_meV_per_atom": 9, "magnetic_order": "none"}, "notes_on_the_results": {"notes": ["By Löwdin's projections, S1's p orbital along the axis of Vzz holds 1.57 electrons, and the two across it 1.59 each on average; S2's p orbital along the axis of Vzz holds 1.59 electrons, and the two across it 1.58 each on average. These counts move charge from anions to cations, so they compare only between sites with like neighbours, and to about 0.03 electron. In our tests an imbalance of under 0.2 electron followed the gradient poorly.", "At Y1, Y2, Si and Se, a coarser mesh of k-points may change the gradient by up to a quarter, or by 0.04 × 10²¹ V/m² where it is small."]}, "run_times": {"this_property": ["r²SCAN single point with electric field gradients, 2 runs (12 atoms): 13 s (7×7×7 k-mesh) and 23 s (9×9×9 k-mesh) on 16 vCPUs (AMD EPYC).", "r²SCAN single point (12 atoms, 7×7×7 k-mesh): 18 s on 16 vCPUs (AMD EPYC).", "Together these used 14 vCPU-minutes."]}}